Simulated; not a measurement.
{"formula": "BaCu2SnSe4", "space_group": "Ama2", "property": "large polarons", "method": {"name": "r²SCAN+rVV10, by Fröhlich's model and Feynman's solution of it, from the band masses, the Born charges and the vibrations at Γ, with the response to a field in r²SCAN", "program": "dft", "known_error": "In our tests on six simple semiconductors and halides, the electrons' coupling lay within 20% of the value that follows from measurements in five (listed by Devreese, arXiv:cond-mat/0004497) and was half of it in CuCl (whose measured phonon we took from memory), and holes, edges of d or f bands and compounds of Pb, Bi or Po weren't tested."}, "notes": ["Spin–orbit coupling is left out. Where an edge is made of the levels of Sn or Se, other than s levels, it can change that carrier's mass severalfold, and the other values change with the mass.", "Masses are in electron masses, at the polar phonons' energy from each band edge, and α is the Fröhlich coupling. The model leaves out short-range forces, which can trap a carrier whatever its α.", "Here k is in the reciprocal vectors of the cell that is given.", "The remaining notes are on the crystal's structure and ground state.", "r²SCAN+rVV10 puts Cu's and Ag's filled d levels too high, so such a compound's gap is typically 0.6 to 1.1 eV too narrow, and can close."], "caution": "Some of these results are doubtful; see the notes after them.", "values": {"electron_frohlich_coupling": 0.392, "electron_polaron_binding_meV": 7.9, "electron_polaron_mass_m_e": 0.19, "hole_frohlich_coupling": null, "hole_polaron_binding_meV": null, "hole_polaron_mass_m_e": null, "mean_longitudinal_polar_phonon_meV": 20}, "structure": {"cell": {"a": 11.031, "b": 11.232, "c": 6.745}, "sites": [["Ba", "4a", 0, 0, 0], ["Cu", "8c", 0.1297, 0.2201, 0.404], ["Sn", "4b", 0.25, 0.3514, 0.9044], ["Se", "4b", 0.25, 0.062, 0.253], ["Se", "4b", 0.25, 0.3901, 0.2763], ["Se", "8c", 0.0693, 0.2443, 0.7461]], "relaxed_in": "r²SCAN+rVV10", "starting_structure": "a measured one from the Crystallography Open Database"}, "ground_state": {"method": "r²SCAN+rVV10", "program": "dft", "energy_above_hull_meV_per_atom": 4, "magnetic_order": "none"}, "notes_on_the_results": {"notes": ["ε∞ is 8.66 and ε₀ is 12.3, and 1/ε∞ − 1/ε₀, as a mean over directions, is 0.0346. The longitudinal polar modes that screen most lie between 14 and 30 meV.", "Electrons, at Γ: the conductivity mass is 0.17, and α uses ⟨√m⟩² = 0.18. Summed over the polar modes, α is 0.39, and with a mean phonon of 20 meV the length √(ħ/2mω) is 32.4 Å. The polaron is bound by 7.9 meV, and its mass is 0.19.", "Holes, at the zone-boundary point k = (0, 1, 0): the conductivity mass is 1.4, and α uses ⟨√m⟩² = 2.1. Summed over the polar modes, α is 1.32, and with a mean phonon of 20 meV the length √(ħ/2mω) is 9.6 Å. The polaron is bound by 26.8 meV, and its mass is 2.1. With the band's anisotropy, the coupling is taken to add to the polaron's mass as α = 2.05 would in a round band. By direction and band, the masses run from about 0.50 to 6.7 or more, so one mass stands for them only roughly. None of these numbers for the holes counts as a value, since in r²SCAN+rVV10 another valley at Γ, or a flat stretch of the band, lies within 0.05 eV of their edge, and the model leaves that out.", "With so narrow a calculated gap, ε∞ and a light band's mass can be far off, and the polarons' values with them."]}, "run_times": {"this_property": ["r²SCAN+rVV10 finite-difference Γ-point phonons with their ground state (16 atoms, 75 k-points): 6.1 min on 16 vCPUs (AMD EPYC).", "r²SCAN DFPT permittivity and Born charges with their ground state (16 atoms, 75 k-points, 144-point k-mesh for the density and further k-points of its own for the field's response): 19 min on 4 vCPUs (Intel Xeon 6975P-C).", "r²SCAN+rVV10 single point with band energies, 2 runs (16 atoms, 75 k-points, bands at 56 k-points): 25 to 30 s each on 16 vCPUs (AMD EPYC).", "r²SCAN+rVV10 single point with band energies, 2 runs (16 atoms, 75 k-points, bands at 4 k-points): 39 to 40 s each on 4 vCPUs (AMD EPYC).", "Together these used 3.3 vCPU-hours."]}}